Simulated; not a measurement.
{"step": "Ti(CH3)2Cp2* → Ti(CH3)Cp2* + CH3*", "abbreviations": {"Cp": "cyclopentadienyl, C5H5"}, "face": "Ti₅Si₃(0001)", "about": "Part of a network of reactions for the thermal atomic layer deposition of Ti5Si3 on itself. The slab was cut from the crystal at rev-vdW-DF2's lattice (a = 7.444, c = 5.105 Å), and is 7.7 Å thick, with its lowest 53% of atoms held and Si and Ti outermost. In rev-vdW-DF2 it had the lowest surface energy of 13 endings of 3 low-index faces that aren't polar, each in its smallest cell, at chemical potentials midway between those of the film's equilibria with its two neighbouring solids. It's a magnet in rev-vdW-DF2, with up to 0.3 μB on an atom, and the learned potentials that proposed its structures take no spin. In rev-vdW-DF2's tests of this slab with Cl, CO and an adatom, a finer k-mesh than the energies' moved an energy of adsorption by up to 0.005 eV (0.2%), and more held layers by 0.08 eV (3.8%), where the percentages are of those energies' mean size. The moments lie in the slab's held underside, and the calculated crystal has none. They vary by a few μB a cell with the method and the k-mesh, at little cost in energy. r²SCAN+rVV10 would make the clean slab a stronger magnet, and 10 meV an atom lower than without spin, but that state isn't used.", "method": "Plane-wave PAW DFT in our DFT code. rev-vdW-DF2 made the structures and vibrations, from starts that learned potentials proposed, and r²SCAN+rVV10, optB88-vdW and RPBE are single points on those structures. optB88-vdW is close kin to rev-vdW-DF2, so their agreement shows little, and RPBE has no dispersion, so it binds large fragments too weakly. A star marks what is adsorbed. Each fragment is alone in its cell on a clean face, where a film that grows is crowded and rough. Energies are electronic, with no zero-point energy unless they say so. The slab is Ti54Si36, with its lowest 48 atoms held, in a cell of 1.44 nm² by 27.5 Å, with a dipole correction. Its k-mesh is 2×2 shifted for structures and 2×2 shifted for energies, which are extrapolated from a Gaussian smearing of 0.2 eV. Each energy had a search for lower electronic states. rev-vdW-DF2's also tested for a magnet, and the other methods have spin only where it found one. Wavenumbers are with the slab held still, so by the reduced mass the stretch of a bond to one of its atoms is too low, by up to about half where that atom is much the lighter. Reactants and products are each at their lowest found, and apart, from runs that aren't among those timed here. For a metal complex that any cycle doses, a whole silane, H2, O2, O3 and N2O, that is only among the forms in which it lands from the gas. Free molecules and solids were relaxed in rev-vdW-DF2 too, in cells and meshes of their own, and each method has one cutoff for them and the slab. Atoms count as bonded within 1.22 times the sum of their covalent radii plus 0.1 Å, and hollows of different stacking aren't told apart.", "search": "The learned potential PET-MAD began 36 scans and 80 guesses with the bonds half made, and refined the lowest. Another learned potential climbed from 32 copies of the lowest tops. DFT tried 2 of the lowest paths, and a lower one may exist. Moves between sites and conformers are taken to be faster than the step. One calculator jumped between all these structures, which is the likely cause of any warning on its trajectory's energy.", "known_errors": ["Against 15 barriers of small molecules on Ru, Rh, Ir and NiAl, derived from measurements (three are those of functionals that match molecular beams, one of them RPBE), the mean absolute error was 0.41 eV (46% of the mean size) in rev-vdW-DF2, 0.50 (55%) in r²SCAN+rVV10, 0.35 (39%) in optB88-vdW and 0.16 (18%) in RPBE. On average rev-vdW-DF2 put the 7 from the gas 0.56 eV (77%) too low, the 5 splittings on the surface 0.29 eV (31%) too low and the 3 recombinations 0.28 eV (22%) too high. In rev-vdW-DF2, 29 differences between them of over 0.2 eV (0.87 on average) were 58% off, and 86% had the right sign. So rev-vdW-DF2 missed our pass mark (0.2 eV and 25%, with differences under 50% off and 85% right in sign). RPBE met it. Trends between faces are barely tested. No measured case had a halogen, a precursor or a large ligand, or was on Mo or a silicide.", "In all 26 whole reactions that were checked against tabulated enthalpies (of metal halides, carbonyls and RuO₄), all four methods put the way from the gaseous precursor to the film too far uphill, by a mean 1.6 to 1.9 eV a molecule (47% to 57% of the mean size). Their spread doesn't show this error, and how it's shared among the steps is unknown.", "A random 162 steps were searched again on PET-MAD alone, about three times as hard and from another seed. In rev-vdW-DF2 its top was over 0.1 eV lower (about 14% of a typical barrier) in 24, and that much higher in 11. Only 10 of the lower ones were converged saddles that lead to the products, and those were at most 0.5 eV lower.", "As a test of the program alone, VASP made r²SCAN+rVV10 single points on the same structures for 1099 steps of smaller fragments without spin. Its barriers differed from our DFT code's by a mean 0.004 eV (0.6% of their mean size), and by at most 0.03."], "outcome": "The top is a saddle that was converged on DFT's forces, with a negative curvature along its mode. DFT relaxations from its two sides gave the structures before and after it. Those could stop at 0.05 eV/Å, so either may be a shelf and no true minimum. The Ti–C distance is already 2.93 Å in the minimum before this saddle, which is past what counts as a bond. DFT also followed that first stretch, and its top lies 0.14 eV lower in rev-vdW-DF2.", "top_above_the_reactants_eV": {"rev-vdW-DF2": 0.79, "r²SCAN+rVV10": 0.9, "optB88-vdW": 0.89, "RPBE": 1.16, "range": "0.37 eV, 40% of their mean size (0.11 eV without RPBE)"}, "top_above_the_free_molecule_eV": {"rev-vdW-DF2": -1.02, "r²SCAN+rVV10": -1.02, "optB88-vdW": -0.93, "RPBE": 1.01, "range": "2.03 eV, 204% of their mean size (0.09 eV without RPBE)", "signs": "differ, but only by RPBE's"}, "reaction_energy_eV": {"rev-vdW-DF2": -3.15, "r²SCAN+rVV10": -3.1, "optB88-vdW": -2.8, "RPBE": -1.8, "range": "1.35 eV, 50% of their mean size (0.35 eV without RPBE)", "signs": "agree"}, "rates": {"about": "By transition-state theory, at kT/h over the highest in free energy of the top and the two sides, with no tunnelling, diffusion or count of equivalent paths. Where two fragments meet, a constant is per site, and is to be multiplied by both coverages. The adsorbate's atoms vibrate harmonically on a rigid slab, with imaginary modes and those under 50 cm⁻¹ raised to that, which understates the entropy of what is loosely bound.", "°C": [200, 300, 400], "forward": {"rev-vdW-DF2_zero_point_change_to_the_top_eV": -0.05, "rev-vdW-DF2_prefactor_over_the_top_at_300_°C_per_s": "1.2e+12", "log10_rate_constant_per_s": {"rev-vdW-DF2": [4.1, 5.5, 6.5], "r²SCAN+rVV10": [3.0, 4.6, 5.7], "optB88-vdW": [3.0, 4.6, 5.7], "RPBE": [0.2, 2.3, 3.7], "range": [3.9, 3.2, 2.8], "range_without_RPBE": [1.1, 0.9, 0.8]}}, "backward": {"rev-vdW-DF2_zero_point_change_to_the_top_eV": 0.16, "rev-vdW-DF2_prefactor_over_the_top_at_300_°C_per_s": "2.8e+13", "log10_rate_constant_per_s": {"rev-vdW-DF2": [-30.2, -22.6, -17.3], "r²SCAN+rVV10": [-30.9, -23.2, -17.8], "optB88-vdW": [-27.6, -20.5, -15.5], "RPBE": [-19.7, -14.0, -9.9], "range": [11.2, 9.2, 7.9], "range_without_RPBE": [3.3, 2.7, 2.3]}}, "from_the_gas": {"about": "Of an ideal gas that is trapped at every collision, and then either leaves or takes this step, on 15 sites a nm².", "collisions_per_site_and_s_at_10_Pa": [5600.0, 5100.0, 4700.0], "log10_chance_per_collision": {"rev-vdW-DF2": [0.0, 0.0, 0.0], "r²SCAN+rVV10": [0.0, 0.0, 0.0], "optB88-vdW": [0.0, 0.0, 0.0], "RPBE": [-16.5, -14.6, -13.3], "range": [16.5, 14.6, 13.3], "range_without_RPBE": [0.0, 0.0, 0.0]}}}, "in_rev-vdW-DF2": {"apart": {"Ti(CH3)2Cp2*": "C to 1 Ti (×2); C to 3 Ti; H to 1 Ti", "Ti(CH3)Cp2*": "Ti to 3 Si and 4 Ti; C to 1 Ti (×7); C to 3 Ti (×2)", "CH3*": "C to 3 Ti"}, "along_the_path": {"before": {"eV_against_the_top_on_the_structures_mesh": -0.19, "parting_Ti1–C6_Å": 2.93, "bonded": "C to 1 Ti (×3); C to 3 Ti; H to 1 Ti"}, "top": {"eV_against_the_top_on_the_structures_mesh": 0.0, "parting_Ti1–C6_Å": 3.04, "bonded": "C to 1 Ti (×3); C to 3 Ti; H to 1 Ti"}, "after": {"eV_against_the_top_on_the_structures_mesh": -0.3, "parting_Ti1–C6_Å": 3.27, "bonded": "C to 1 Si; C to 1 Ti (×2); C to 3 Ti; H to 1 Ti"}}, "at_the_top": {"bonds_to_the_slab_Å": {"C6–Ti(s)": [2.35], "C10–Ti(s)": [2.34], "C16–Ti(s)": [2.33], "C18–Ti(s)": [2.31, 2.36, 2.48], "H19–Ti(s)": [1.97]}, "own_bonds_Å": {"Ti1–C2": 2.21, "Ti1–C10": 2.26, "Ti1–C12": 2.39, "C10–C12": 1.43, "Ti1–C14": 2.39, "C12–C14": 1.39, "Ti1–C16": 2.27, "C14–C16": 1.43, "Ti1–C18": 2.26, "C10–C18": 1.5, "C16–C18": 1.5, "Ti1–H19": 1.95, "C18–H19": 1.22, "Ti1–C20": 2.36, "Ti1–C22": 2.36, "C20–C22": 1.42, "Ti1–C24": 2.38, "C22–C24": 1.42, "Ti1–C26": 2.36, "C24–C26": 1.42, "Ti1–C28": 2.37, "C20–C28": 1.42, "C26–C28": 1.43}, "bader_charge_e": -0.96, "bader_charges_e": {"Ti1": 1.61, "C2": -0.37, "C6": -0.43, "C10": -0.34, "C12": -0.07, "C14": -0.1, "C16": -0.32, "C18": -0.52, "C20": -0.15, "C22": -0.14, "C24": -0.1, "C26": -0.16, "C28": -0.13}, "work_function_eV": {"clean": 4.54, "with_it": 3.76}, "d_band_centre_of_the_bonded_atoms_when_clean_eV": 0.95, "moment_of_the_cell_μB": {"clean": 1.9, "with_it": 2.12}, "largest_move_of_a_slab_atom_Å": 0.24, "wavenumbers_cm-1": "174i 39 55 66 88 95 127 151 175 183 224 230 253 263 268 297 314 321 346 373 386 455 469 494 533 569 592 599 602 624 696 718 724 763 789 794 804 817 824 830 834 874 901 905 911 918 1002 1012 1022 1047 1053 1059 1070 1075 1105 1124 1137 1231 1250 1296 1325 1331 1357 1363 1367 1407 1410 1424 1426 1429 1433 1904 2727 2889 2915 2973 2988 3002 3014 3022 3116 3132 3133 3138 3147 3151 3164", "structure_Å": "Ti1 0.00 0.00 3.62; C2 1.00 1.47 4.92; H3 0.24 2.19 5.27; H4 1.78 2.04 4.39; H5 1.46 1.02 5.81; C6 -1.01 2.29 1.90; H7 -0.23 2.06 2.67; H8 -1.97 1.84 2.19; H9 -1.17 3.38 1.99; C10 1.64 0.51 2.15; H11 1.77 1.60 2.08; C12 2.31 -0.33 3.09; H13 3.14 -0.01 3.72; C14 1.71 -1.59 3.08; H15 2.00 -2.44 3.69; C16 0.65 -1.59 2.12; H17 -0.09 -2.38 2.00; C18 0.55 -0.25 1.44; H19 -0.56 0.14 1.76; C20 -2.29 -0.55 3.78; H21 -2.98 -0.38 2.95; C22 -1.99 0.37 4.83; H23 -2.37 1.39 4.91; C24 -1.09 -0.25 5.72; H25 -0.66 0.21 6.61; C26 -0.79 -1.54 5.22; H27 -0.13 -2.27 5.68; C28 -1.56 -1.73 4.03; H29 -1.61 -2.64 3.44; Ti(s) -1.15 0.88 0.03; Ti(s) 1.96 0.78 -0.15; Ti(s) 0.46 -1.90 -0.18"}}, "notes": ["Ti(CH3)2Cp2* is taken as it lands from the gas, with no full bond from its Ti to the slab. A form with one may be much lower, and may be the one in which it lands on another face."], "doubts": ["Some of these results are doubtful; see the notes after them."], "notes_on_the_results": {"doubts": ["Ti(CH3)2Cp2* has no spin in r²SCAN+rVV10, which would make the slab a stronger magnet. Its energy includes rev-vdW-DF2's change with spin less the clean slab's, of -0.02 eV.", "Ti(CH3)2Cp2* had the program's warning on its electronic state: unconfirmed state.", "Ti(CH3)Cp2* has no spin in r²SCAN+rVV10, which would make the slab a stronger magnet. Its energy includes rev-vdW-DF2's change with spin less the clean slab's, of -0.02 eV.", "Ti(CH3)Cp2* had the program's warning on its electronic state: unconfirmed state.", "Ti(CH3)Cp2* has a ring that lies on the slab, and holds its Ti by only one carbon, so it's well on the way to splitting.", "CH3* has no spin in r²SCAN+rVV10, which would make the slab a stronger magnet. Its energy includes rev-vdW-DF2's change with spin less the clean slab's, of -0.03 eV.", "CH3* had the program's warning on its electronic state: unconfirmed state.", "The top has no spin in r²SCAN+rVV10, which would make the slab a stronger magnet. Its energy includes rev-vdW-DF2's change with spin less the clean slab's, of -0.01 eV.", "The top had the program's warning on its electronic state: unconfirmed state."]}, "run_times": ["a search for a fragment's poses with the learned potential PET-MAD (119 atoms): 1,800 s on 16 vCPUs (Intel Xeon).", "a search for a step's saddles with the learned potential PET-MAD (119 atoms): 5,312 s on 16 vCPUs (AMD EPYC).", "rev-vdW-DF2 search for a saddle and its ends in our DFT code, with the learned potential PET-MAD choosing the steps, 3 runs (119 atoms): 1,547 to 28,206 s each on 16 vCPUs (AMD EPYC, Intel Xeon).", "rev-vdW-DF2 relaxation of a slab in our DFT code (90 atoms): 550 s on 16 vCPUs (Intel Xeon).", "rev-vdW-DF2 single point on a slab in our DFT code, with a search for lower electronic states, 5 runs (90 to 119 atoms): 37 to 4,897 s each on 16 vCPUs (AMD EPYC, Intel Xeon).", "r²SCAN+rVV10 single point on a slab in our DFT code, with a search for lower electronic states, 2 runs (90 to 119 atoms): 142 to 186 s each on 16 vCPUs (AMD EPYC).", "optB88-vdW single point on a slab in our DFT code, with a search for lower electronic states, 2 runs (90 to 119 atoms): 834 to 1,641 s each on 16 vCPUs (AMD EPYC, Intel Xeon).", "RPBE single point on a slab in our DFT code, with a search for lower electronic states, 2 runs (90 to 119 atoms): 937 to 1,068 s each on 16 vCPUs (AMD EPYC).", "searches for saddles and their ends with a learned potential, and not DFT (119 atoms): 39 s on one shared H100.", "rev-vdW-DF2 force constants of an adsorbate by finite differences in our DFT code, 5 runs (119 atoms): 1,462 to 2,977 s each on 16 vCPUs (AMD EPYC, Intel Xeon)."]}